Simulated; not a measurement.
{"material": "amorphous Zr₃₃Ti₃₀Hf₂₃Al₁₄ oxide", "nominal_atomic_percent": {"Al": 4.78, "Hf": 7.85, "O": 65.87, "Ti": 10.24, "Zr": 11.26}, "how_its_cells_were_made": "The learned potential PET-MAD-S 1.6 cooled 6 melts of about 98 atoms (starting temperature 3600 to 4300 K) at 80 to 95 K/ps, with its pressure corrected to DFT's, to 45% of their starting temperature, and then to 300 K in a few ps. VASP, in r²SCAN+rVV10 without spin, then relaxed each glass's atoms and volume at 0 K. Springs kept the hot anions from pairing. So fast a quench leaves more disorder than a real glass has, and the composition may really crystallise or unmix.", "cell": "Number 3 of 6. One cell's values scatter about the glass's.", "atoms_in_the_cell": {"Al": 4, "Hf": 8, "O": 64, "Ti": 10, "Zr": 11}, "structure": {"method": "A learned potential's quench, last relaxed in r²SCAN+rVV10 by our DFT code.", "cubic_cell_side_angstrom": 10.519, "positions_angstrom": {"Al": [[7.19, 7.47, 3.35], [6.26, 0.45, 4.43], [9.23, 4.31, 10.15], [3.75, 3.96, 3.01]], "Hf": [[9.21, 9.02, 5.49], [4.8, 8.04, 5.85], [0.18, 4.21, 4.43], [1.61, 9.43, 1.03], [6.01, 1.61, 1.16], [4.94, 9.12, 9.25], [1.73, 6.71, 5.9], [7.85, 8.16, 8.2]], "O": [[5.17, 0.43, 8.25], [0.67, 0.81, 1.32], [0.7, 2.79, 6.08], [8.73, 9.8, 7.29], [7.55, 9.87, 9.41], [9.87, 2.39, 3.54], [8.88, 3.86, 5.28], [2.51, 1.47, 7.73], [3.57, 8.65, 0.37], [5.85, 8.38, 7.55], [9.16, 8.47, 0.83], [8.21, 2.03, 7.15], [7.9, 10.46, 4.71], [5.53, 10.17, 0.43], [10.26, 5.78, 0.05], [6.59, 4.67, 6.2], [9.92, 3.83, 1.3], [7.32, 2.97, 1.9], [1.24, 7.4, 1.04], [4.39, 2.59, 2.08], [1.6, 6.65, 7.91], [6.06, 7.41, 4.61], [0.61, 8.41, 5.64], [9.65, 7.4, 8.65], [1.65, 3.18, 10.29], [8.3, 7.37, 6.32], [3.26, 9.46, 7.73], [2.54, 0.35, 10.16], [7.94, 6.04, 2.56], [2.48, 3.92, 7.67], [6.55, 8.55, 2.12], [1.95, 3.26, 2.53], [7.56, 4.82, 0.06], [5.59, 0.35, 2.83], [8.8, 8.09, 3.72], [2.02, 4.79, 5.11], [7.99, 0.52, 1.27], [10.43, 0.23, 5.14], [6.92, 1.98, 9.73], [3.78, 6.42, 6.57], [5.6, 4.53, 3.41], [7.41, 6.03, 8.29], [4.38, 2.11, 10.32], [10.37, 5.82, 5.73], [5.44, 5.73, 1.01], [2.94, 8.33, 4.99], [6.71, 7.8, 10.04], [4.13, 7.74, 2.5], [4.53, 6.98, 9.43], [2.47, 5.77, 10.22], [2.72, 0.96, 5.3], [3.85, 3.37, 4.67], [0.36, 5.64, 2.97], [9.5, 2.45, 9.89], [1.0, 8.98, 9.57], [0.7, 8.99, 2.87], [6.76, 2.13, 4.72], [5.15, 4.54, 8.87], [0.18, 0.86, 8.4], [9.78, 4.37, 8.32], [3.12, 5.39, 2.13], [5.11, 10.14, 5.51], [2.99, 10.4, 2.31], [4.7, 2.39, 6.65]], "Ti": [[6.29, 5.92, 9.69], [4.65, 9.38, 1.98], [1.8, 10.41, 8.61], [4.0, 0.56, 6.75], [7.57, 9.27, 0.72], [2.58, 2.96, 6.0], [0.62, 7.11, 9.49], [5.74, 3.59, 5.13], [6.82, 4.75, 1.95], [3.81, 6.7, 0.97]], "Zr": [[1.65, 9.88, 4.48], [8.61, 5.32, 6.72], [0.73, 2.86, 8.43], [2.66, 1.9, 1.1], [1.28, 4.85, 1.21], [3.42, 5.59, 8.4], [9.52, 1.92, 1.61], [5.35, 2.49, 8.68], [8.57, 0.96, 8.71], [10.02, 7.33, 2.27], [8.92, 1.72, 5.27]]}}, "density": {"method": "The volume that VASP's r²SCAN+rVV10 gave after the learned potential's quench.", "known_error": "It was 4% from the measured density (root mean square) in 45 oxide glasses and dense films.", "g_per_cm3": 5.77}, "thermal_conductivity": {"method": "Calculated by the harmonic theory of Allen and Feldman, in r²SCAN+rVV10 without spin, by our plane-wave PAW DFT code. That relaxed the cell's atoms again at its volume, to 0.003 eV/Å, and found its force constants by perturbation theory, at 500 eV and Γ. They were interpolated to 4×4×4 wavevectors, with the long-ranged forces of the Born charges. A mode's diffusivity sums its couplings to the others by the heat flux, and we gave that sum's delta function a Gaussian's standard deviation of 1.2 meV, which is four spacings of the lower half of the modes. The modes have Bose–Einstein statistics, and the structure is frozen at every temperature. Anharmonicity, the long free paths of sound waves, any electrons' heat and a film's interfaces are left out.", "known_error": "It usually reads low, and it failed its check on films. For about 55 bulk oxide glasses at room temperature, it gave a median 0.8 of the measured value, and 0.65 to 1.1 for eight in ten. About a quarter of those were measured as diffusivities, which we multiplied by our own heat capacities. For 19 oxide and nitride films the median was 0.8 too, but that range was 0.5 to 1.6, and it predicted the changes between one laboratory's films no better than assuming none. In–Zn and In–Ga–Zn oxides read 0.45 to 0.75, and no oxide of Hf or Zr could be checked. Other temperatures are nearly unchecked, and the cold values can be much lower still, as Si₃N₄'s was at 100 K.", "at_300_k_w_per_m_k": 1.0, "along_x_y_and_z_at_300_k_w_per_m_k": [1.01, 1.05, 0.94], "by_temperature_w_per_m_k": {"100 K": 0.442, "150 K": 0.651, "200 K": 0.807, "250 K": 0.921, "300 K": 1.0, "400 K": 1.11, "500 K": 1.16, "600 K": 1.2}}, "dielectric_response": {"method": "Perturbation theory in r²SCAN+rVV10 by our DFT code, on a shifted 2×2×2 mesh, with the ions' part from the harmonic modes at Γ. One soft mode can dominate that part in a cell.", "known_error": "These weren't themselves checked against measurements. In 356 oxide cells both constants were a median 2% above those of a method in VASP, whose static constant erred by about 25% against measured oxides. That one was 1.6 to 1.8 times too high for five of nine films with much La or Zr, and only 0.4 to 0.6 of the four highest measured constants, those of Nb₂O₅, SrTa₂O₆, LaLuO₃ and a bismuth borate.", "electronic_dielectric_constant": 4.61, "static_dielectric_constant": 20.3, "mean_born_charges_e": {"Al": 3.24, "Hf": 4.96, "O": -2.47, "Ti": 4.77, "Zr": 5.25}}, "run_times": ["r²SCAN+rVV10 relaxation, perturbation theory with a field and Allen–Feldman sums in our DFT code (97 atoms): 669 s on 16 vCPUs (AMD EPYC)."]}